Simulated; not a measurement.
{"step": "Al(EtCp)Cl* → Al(EtCp)* + Cl*", "abbreviations": {"EtCp": "ethylcyclopentadienyl, C7H9"}, "face": "RuAl(110)", "about": "Part of a network of reactions for the thermal atomic layer deposition of RuAl on itself. The slab was cut from the crystal at rev-vdW-DF2's lattice (a = 2.993 Å), and is 6.3 Å thick, with its lowest 50% of atoms held and Al and Ru outermost. In rev-vdW-DF2 its surface energy is 42% above that of the lowest face that was tried, (100), at chemical potentials midway between those of the film's equilibria with its two neighbouring solids. In rev-vdW-DF2's tests of this slab with Cl, CO and an adatom, a finer k-mesh than the energies' moved an energy of adsorption by up to 0.007 eV (0.4%), a wider cell (where the site was the same) by 0.01 eV (0.6%), and more held layers by 0.05 eV (2.7%), where the percentages are of those energies' mean size. The clean slab has no moment in rev-vdW-DF2, but r²SCAN+rVV10 has a magnetic state that is 1 meV an atom lower, which isn't used.", "method": "Plane-wave PAW DFT in our DFT code. rev-vdW-DF2 made the structures and vibrations, from starts that learned potentials proposed, and r²SCAN+rVV10, optB88-vdW and RPBE are single points on those structures. optB88-vdW is close kin to rev-vdW-DF2, so their agreement shows little, and RPBE has no dispersion, so it binds large fragments too weakly. A star marks what is adsorbed. Each fragment is alone in its cell on a clean face, where a film that grows is crowded and rough. Energies are electronic, with no zero-point energy unless they say so. The slab is Al32Ru32, with its lowest 32 atoms held, in a cell of 1.01 nm² by 25 Å, with a dipole correction. Its k-mesh is 2×2 shifted for structures and 3×3 for energies, which are extrapolated from a Gaussian smearing of 0.2 eV. Each energy had a search for lower electronic states. rev-vdW-DF2's also tested for a magnet, and the other methods have spin only where it found one. Wavenumbers are with the slab held still, so by the reduced mass the stretch of a bond to one of its atoms is too low, by up to about half where that atom is much the lighter. Reactants and products are each at their lowest found, and apart, from runs that aren't among those timed here. Atoms count as bonded within 1.22 times the sum of their covalent radii plus 0.1 Å, and hollows of different stacking aren't told apart.", "search": "The learned potential PET-MAD began 18 scans and 40 guesses with the bonds half made, and refined the lowest, which it also tried at 24 other places. Another learned potential climbed from 32 copies of the lowest tops. DFT tried 2 of the lowest paths, and a lower one may exist. Moves between sites and conformers are taken to be faster than the step. One calculator jumped between all these structures, which is the likely cause of any warning on its trajectory's energy.", "known_errors": ["Against 15 barriers of small molecules on Ru, Rh, Ir and NiAl, derived from measurements (three are those of functionals that match molecular beams, one of them RPBE), the mean absolute error was 0.41 eV (46% of the mean size) in rev-vdW-DF2, 0.50 (55%) in r²SCAN+rVV10, 0.35 (39%) in optB88-vdW and 0.16 (18%) in RPBE. On average rev-vdW-DF2 put the 7 from the gas 0.56 eV (77%) too low, the 5 splittings on the surface 0.29 eV (31%) too low and the 3 recombinations 0.28 eV (22%) too high. In rev-vdW-DF2, 29 differences between them of over 0.2 eV (0.87 on average) were 58% off, and 86% had the right sign. So rev-vdW-DF2 missed our pass mark (0.2 eV and 25%, with differences under 50% off and 85% right in sign). RPBE met it. Trends between faces are barely tested. No measured case had a halogen, a precursor or a large ligand, or was on Mo or a silicide.", "In all 26 whole reactions that were checked against tabulated enthalpies (of metal halides, carbonyls and RuO₄), all four methods put the way from the gaseous precursor to the film too far uphill, by a mean 1.6 to 1.9 eV a molecule (47% to 57% of the mean size). Their spread doesn't show this error, and how it's shared among the steps is unknown.", "A random 162 steps were searched again on PET-MAD alone, about three times as hard and from another seed. In rev-vdW-DF2 its top was over 0.1 eV lower (about 14% of a typical barrier) in 24, and that much higher in 11. Only 10 of the lower ones were converged saddles that lead to the products, and those were at most 0.5 eV lower.", "As a test of the program alone, VASP made r²SCAN+rVV10 single points on the same structures for 1099 steps of smaller fragments without spin. Its barriers differed from our DFT code's by a mean 0.004 eV (0.6% of their mean size), and by at most 0.03."], "outcome": "The top is a saddle that was converged on DFT's forces, with a negative curvature along its mode. DFT relaxations from its two sides gave the structures before and after it. Those could stop at 0.05 eV/Å, so either may be a shelf and no true minimum.", "top_above_the_reactants_eV": {"rev-vdW-DF2": 0.46, "r²SCAN+rVV10": 0.5, "optB88-vdW": 0.47, "RPBE": 0.67, "range": "0.21 eV, 40% of their mean size (0.04 eV without RPBE)"}, "reaction_energy_eV": {"rev-vdW-DF2": 0.35, "r²SCAN+rVV10": 0.23, "optB88-vdW": 0.26, "RPBE": -0.15, "range": "0.50 eV, 202% of their mean size (0.12 eV without RPBE)", "signs": "differ, but only by RPBE's"}, "rates": {"about": "By transition-state theory, at kT/h over the highest in free energy of the top and the two sides, with no tunnelling, diffusion or count of equivalent paths. Where two fragments meet, a constant is per site, and is to be multiplied by both coverages. The adsorbate's atoms vibrate harmonically on a rigid slab, with imaginary modes and those under 50 cm⁻¹ raised to that, which understates the entropy of what is loosely bound.", "°C": [200, 300, 400], "forward": {"rev-vdW-DF2_zero_point_change_to_the_top_eV": -0.01, "rev-vdW-DF2_prefactor_over_the_top_at_300_°C_per_s": "1.8e+12", "log10_rate_constant_per_s": {"rev-vdW-DF2": [7.4, 8.3, 8.9], "r²SCAN+rVV10": [7.0, 7.9, 8.6], "optB88-vdW": [7.3, 8.2, 8.8], "RPBE": [5.1, 6.4, 7.3], "range": [2.3, 1.9, 1.6], "range_without_RPBE": [0.4, 0.4, 0.3]}}, "backward": {"rev-vdW-DF2_zero_point_change_to_the_top_eV": -0.08, "rev-vdW-DF2_prefactor_over_the_top_at_300_°C_per_s": "2.3e+11", "log10_rate_constant_per_s": {"rev-vdW-DF2": [11.0, 11.1, 11.1], "r²SCAN+rVV10": [9.4, 9.7, 10.0], "optB88-vdW": [10.0, 10.2, 10.4], "RPBE": [3.5, 4.8, 5.8], "range": [7.5, 6.3, 5.3], "range_without_RPBE": [1.6, 1.4, 1.1]}}}, "in_rev-vdW-DF2": {"apart": {"Al(EtCp)Cl*": "Al to 2 Al and 2 Ru; C to 1 Ru (×4); C to 1 Al", "Al(EtCp)*": "Al to 2 Al and 2 Ru", "Cl*": "Cl to 1 Al and 2 Ru"}, "along_the_path": {"before": {"eV_against_the_top_on_the_structures_mesh": -0.43, "parting_Al1–Cl18_Å": 2.24, "bonded": "Al to 1 Al and 2 Ru; C to 1 Ru (×4); Cl to 1 Ru"}, "top": {"eV_against_the_top_on_the_structures_mesh": 0.0, "parting_Al1–Cl18_Å": 2.85, "bonded": "Al to 1 Al and 2 Ru; C to 1 Ru (×4); Cl to 1 Ru"}, "after": {"eV_against_the_top_on_the_structures_mesh": -0.09, "parting_Al1–Cl18_Å": 3.35, "bonded": "Al to 1 Al and 2 Ru; C to 1 Ru (×4); Cl to 2 Ru"}}, "at_the_top": {"bonds_to_the_slab_Å": {"Al1–Ru(s)": [2.42, 2.53], "Al1–Al(s)": [2.57], "C9–Ru(s)": [2.4], "C10–Ru(s)": [2.24], "C12–Ru(s)": [2.23], "C14–Ru(s)": [2.31], "Cl18–Ru(s)": [2.46]}, "own_bonds_Å": {"C2–C6": 1.52, "C6–C9": 1.52, "C9–C10": 1.43, "C10–C12": 1.48, "C12–C14": 1.43, "Al1–C16": 2.06, "C9–C16": 1.54, "C14–C16": 1.53}, "bader_charge_e": -0.04, "bader_charges_e": {"Al1": 1.54, "C2": 0.03, "C6": 0.05, "C9": -0.11, "C10": -0.14, "C12": -0.14, "C14": -0.14, "C16": -0.6, "Cl18": -0.6}, "work_function_eV": {"clean": 4.91, "with_it": 4.15}, "d_band_centre_of_the_bonded_atoms_when_clean_eV": -0.83, "largest_move_of_a_slab_atom_Å": 0.19, "wavenumbers_cm-1": "110i 62 75 105 131 136 164 188 215 220 242 271 297 309 325 394 435 550 561 618 719 739 772 788 833 881 920 954 957 981 1002 1037 1041 1086 1147 1177 1234 1265 1305 1313 1321 1360 1379 1420 1426 2661 2831 2862 2891 2971 3019 3049 3062 3088", "structure_Å": "Al1 0.00 0.00 1.85; C2 0.76 -4.91 3.09; H3 0.45 -5.31 2.08; H4 0.07 -5.39 3.81; H5 1.78 -5.28 3.28; C6 0.64 -3.40 3.15; H7 -0.39 -3.09 2.88; H8 0.75 -3.10 4.22; C9 1.64 -2.56 2.38; C10 3.01 -2.93 2.21; H11 3.42 -3.87 2.58; C12 3.85 -1.71 2.19; H13 4.87 -1.72 2.59; C14 3.00 -0.57 2.28; H15 3.34 0.38 2.69; C16 1.59 -1.05 2.64; H17 1.50 -0.93 3.75; Cl18 1.20 2.55 2.29; Al(s) 1.35 -0.81 -0.18; Ru(s) 0.50 1.73 0.08; Ru(s) -1.34 -0.84 0.01; Ru(s) 2.21 -3.22 0.14; Ru(s) 3.89 -0.80 0.15"}}, "doubts": ["Some of these results are doubtful; see the notes after them."], "notes_on_the_results": {"doubts": ["Al(EtCp)Cl* has a ring that lies on the slab, and holds its Al by only one carbon, so it's well on the way to splitting."]}, "run_times": ["a search for a fragment's poses with the learned potential PET-MAD (82 atoms): 1,144 s on 16 vCPUs (Intel Xeon).", "a search for a step's saddles with the learned potential PET-MAD (82 atoms): 1,176 s on 16 vCPUs (AMD EPYC).", "rev-vdW-DF2 search for a saddle and its ends in our DFT code, with the learned potential PET-MAD choosing the steps (82 atoms): 517 s on 16 vCPUs (AMD EPYC).", "rev-vdW-DF2 relaxation of a slab in our DFT code (64 atoms): 22 s on 16 vCPUs (AMD EPYC).", "rev-vdW-DF2 single point on a slab in our DFT code, with a search for lower electronic states, 3 runs (64 to 82 atoms): 15 to 615 s each on 16 vCPUs (AMD EPYC, Intel Xeon).", "r²SCAN+rVV10 single point on a slab in our DFT code, with a search for lower electronic states, 2 runs (64 to 82 atoms): 202 to 218 s each on 16 vCPUs (Intel Xeon).", "optB88-vdW single point on a slab in our DFT code, with a search for lower electronic states, 2 runs (64 to 82 atoms): 29 to 52 s each on 16 vCPUs (AMD EPYC).", "RPBE single point on a slab in our DFT code, with a search for lower electronic states, 2 runs (64 to 82 atoms): 24 to 60 s each on 16 vCPUs (AMD EPYC, Intel Xeon).", "searches for saddles and their ends with a learned potential, and not DFT (82 atoms): 8 s on one shared H100.", "rev-vdW-DF2 force constants of an adsorbate by finite differences in our DFT code, 3 runs (82 atoms): 360 to 422 s each on 16 vCPUs (AMD EPYC)."]}